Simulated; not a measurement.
{"formula": "AgTi4(PO4)6", "space_group": "P-1", "property": "electronic permittivity and Born charges", "method": {"name": "HSE06 perturbation theory, with the ions held, on the structure from r²SCAN, in its magnetic order", "program": "dft", "known_error": "In our tests of HSE06 on 15 magnetic insulators, beside four in which it gave no value or didn't finish, the electronic permittivity was typically 6% from the measured one, and no crystal's mean error was much over 10%, except in two compounds of Eu, whose values were 20 and 51% too high, but no tested crystal had a moment on a 4d or 5d metal."}, "notes": ["The indices and the reflectance, at normal incidence, hold well below the gap and above the vibrations, and the polarisability is by Clausius and Mossotti's relation. A single permittivity is a mean over directions, and the single index and the reflectance follow from the mean electronic permittivity. The principal indices are listed lowest first, and the birefringence is their spread.", "Tensors have x along a and y in the plane of a and b, and a Born tensor is that of the atom at its site's listed position, with a row for each direction of the field. An element's sites are numbered in the structure's order.", "The structure's stability wasn't tested in HSE06.", "The remaining notes are on the crystal's structure and ground state.", "r²SCAN can choose the wrong magnetic order, or give one to a crystal that really has none."], "caution": "Some of these results are doubtful; see the notes after them.", "structure": {"cell": {"a": 8.446, "b": 8.483, "c": 8.655, "alpha": 89.54, "beta": 61.2, "gamma": 60.25}, "sites": [["Ag", "1a", 0, 0, 0], ["Ti", "2i", 0.2789, 0.3641, 0.0812], ["Ti", "2i", 0.2954, 0.8526, 0.5582], ["P", "2i", 0.2189, 0.5341, 0.7525], ["P", "2i", 0.2191, 0.7535, 0.2336], ["P", "2i", 0.4932, 0.969, 0.7554], ["O", "2i", 0.0108, 0.914, 0.2444], ["O", "2i", 0.0247, 0.5317, 0.7894], ["O", "2i", 0.1827, 0.7237, 0.721], ["O", "2i", 0.2074, 0.8168, 0.4069], ["O", "2i", 0.2242, 0.5715, 0.2345], ["O", "2i", 0.2499, 0.5148, 0.9122], ["O", "2i", 0.3359, 0.1962, 0.2228], ["O", "2i", 0.3428, 0.9156, 0.7528], ["O", "2i", 0.3469, 0.1541, 0.9102], ["O", "2i", 0.3792, 0.0079, 0.4326], ["O", "2i", 0.4108, 0.7325, 0.0594], ["O", "2i", 0.4244, 0.3687, 0.576]], "relaxed_in": "r²SCAN", "starting_structure": "a guess, made by putting other elements into another crystal's structure, and relaxing or resizing it with learned potentials"}, "values": {"electronic_permittivity": 3.82, "refractive_index": 1.95, "principal_refractive_indices": [1.836, 1.952, 2.066], "birefringence": 0.23, "reflectance_below_the_gap": 0.104, "electronic_polarisability_Å3_per_formula_unit": 52.0, "electronic_permittivity_tensor": [[3.77, -0.11, -0.06], [-0.11, 3.62, -0.37], [-0.06, -0.37, 4.06]], "born_charges_e": [{"site": "Ag", "mean": 2.48, "tensor": [[1.95, -0.2, -0.03], [-0.04, 1.86, -0.71], [-0.1, -0.66, 3.63]]}, {"site": "Ti1", "mean": 5.85, "tensor": [[6.29, -0.71, 0.18], [0.39, 6.34, 0.34], [-0.31, -0.22, 4.91]]}, {"site": "Ti2", "mean": 5.97, "tensor": [[5.12, 0.46, 0.03], [0.33, 5.32, -0.73], [0.31, 0.01, 7.46]]}, {"site": "P1", "mean": 4.81, "tensor": [[4.89, 0.15, -0.77], [-0.85, 4.99, 0.1], [-0.84, -0.45, 4.54]]}, {"site": "P2", "mean": 4.88, "tensor": [[5.55, 0.03, 0.13], [-0.92, 5.15, 0.27], [1.43, -0.01, 3.93]]}, {"site": "P3", "mean": 4.87, "tensor": [[5.25, 0.82, 0.08], [0.01, 5.21, -0.7], [-0.31, -0.9, 4.14]]}, {"site": "O1", "mean": -2.28, "tensor": [[-1.99, 1.26, 0.05], [1.47, -2.69, -0.2], [-0.19, -0.15, -2.17]]}, {"site": "O2", "mean": -2.39, "tensor": [[-4.3, 0.45, 1.28], [0.61, -1.25, -0.25], [1.59, -0.14, -1.63]]}, {"site": "O3", "mean": -2.36, "tensor": [[-1.48, -0.98, 0.45], [-0.87, -3.47, 0.86], [0.58, 1.08, -2.13]]}, {"site": "O4", "mean": -2.55, "tensor": [[-3.3, 0.05, -1.98], [0.48, -1.12, 0.32], [-2.39, 0.07, -3.23]]}, {"site": "O5", "mean": -2.27, "tensor": [[-2.19, -1.36, -0.62], [-1.38, -3.22, -0.92], [-0.68, -0.74, -1.4]]}, {"site": "O6", "mean": -2.13, "tensor": [[-1.56, 0.49, -0.57], [0.64, -2.35, 1.17], [-0.63, 1.19, -2.47]]}, {"site": "O7", "mean": -2.33, "tensor": [[-1.67, 1.09, -0.44], [1.07, -3.84, 1.15], [-0.4, 1.23, -1.49]]}, {"site": "O8", "mean": -2.3, "tensor": [[-3.57, -0.59, -0.32], [-0.62, -1.12, 0.05], [-0.31, 0.09, -2.21]]}, {"site": "O9", "mean": -2.1, "tensor": [[-1.72, -0.91, -0.91], [-0.63, -2.39, -1.18], [-0.49, -0.94, -2.18]]}, {"site": "O10", "mean": -2.52, "tensor": [[-1.8, -1.17, 1.04], [-1.03, -2.65, 1.76], [1.02, 1.68, -3.1]]}, {"site": "O11", "mean": -2.08, "tensor": [[-2.95, 0.16, 1.46], [0.41, -1.29, -0.28], [0.82, 0.03, -1.99]]}, {"site": "O12", "mean": -2.29, "tensor": [[-1.53, 0.86, 0.93], [0.89, -2.55, -1.41], [0.85, -1.51, -2.79]]}]}, "ground_state": {"method": "r²SCAN", "program": "dft", "energy_above_hull_meV_per_atom": 12, "magnetic_order": "ferromagnetic", "kind_of_order_is_decided_in_this_method": false}, "notes_on_the_results": {"notes": ["Where the gap without exact exchange is narrow or closed, as it is here, HSE06's electronic permittivity can be far off.", "The remaining notes are on the crystal's structure and ground state.", "The crystal's relaxation began in space group R-3 with 35 atoms in the primitive cell, and didn't keep that symmetry.", "Without a U, the gap in r²SCAN of a compound with moments on an open d shell can be several times too narrow."]}, "run_times": {"this_property": ["HSE06 single point (35 atoms, 3×3×3 k-mesh, spin-polarised): 81 s on 16 vCPUs (AMD EPYC).", "HSE06 DFPT permittivity and Born charges with their ground state (35 atoms, 3×3×3 k-mesh, further k-points of its own for the field's response, spin-polarised): 55 min on 32 vCPUs (Intel Xeon).", "Together these used 29 vCPU-hours."]}}